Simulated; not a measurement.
{"formula": "Zn8TeSe7", "space_group": "F-43m", "property": "dielectric response", "method": {"name": "r²SCAN perturbation theory, at 0 K", "program": "dft", "known_error": "In our tests against measurements, in r²SCAN, electronic permittivities of main-group and closed-shell compounds were typically 4% too high (65 crystals), and static ones under 20 were 4% off (85, mostly measured at room temperature)."}, "notes": ["The indices and the reflectance, at normal incidence, hold well below the gap and above the vibrations, and the polarisability is by Clausius and Mossotti's relation.", "Tensors have x along a and y in the plane of a and b, and a Born tensor is that of the atom at its site's listed position, with a row for each direction of the field. An element's sites are numbered in the structure's order.", "The listed frequencies are harmonic, at Γ and transverse, with each degenerate set given once. Stability away from Γ wasn't calculated.", "The static permittivity is for a cell that keeps its shape, so it leaves out any part from a piezoelectric strain.", "The values leave out spin–orbit coupling.", "The remaining notes are on the crystal's structure and ground state.", "The gap in r²SCAN is typically 20 to 30% too narrow, by our tests.", "With spin–orbit coupling a gap in r²SCAN is usually too narrow, so it needn't be nearer the real one than the gap without."], "caution": "Some of these results are doubtful; see the notes after them.", "structure": {"cell": {"a": 11.449}, "sites": [["Zn", "16e", 0.1299, 0.1299, 0.1299], ["Zn", "16e", 0.6247, 0.6247, 0.6247], ["Te", "4a", 0, 0, 0], ["Se", "4b", 0.5, 0.5, 0.5], ["Se", "24g", 0.5005, 0.25, 0.25]], "relaxed_in": "r²SCAN", "starting_structure": "an ordered model of a disordered alloy, made by putting other elements into a structure from the Materials Project or the Crystallography Open Database and relaxing it with the learned potential PET-OMat"}, "values": {"static_permittivity": 9.72, "electronic_permittivity": 6.63, "ionic_permittivity": 3.1, "refractive_index": 2.57, "principal_refractive_indices": [2.574, 2.574, 2.574], "birefringence": 0.0, "reflectance_below_the_gap": 0.194, "electronic_polarisability_Å3_per_formula_unit": 58.4, "static_permittivity_tensor": [[9.72, 0, 0], [0, 9.72, 0], [0, 0, 9.72]], "electronic_permittivity_tensor": [[6.63, 0, 0], [0, 6.63, 0], [0, 0, 6.63]], "born_charges_e": [{"site": "Zn1", "mean": 2.01, "tensor": [[2.01, -0.02, -0.02], [-0.02, 2.01, -0.02], [-0.02, -0.02, 2.01]]}, {"site": "Zn2", "mean": 2.1, "tensor": [[2.1, -0.01, -0.01], [-0.01, 2.1, -0.01], [-0.01, -0.01, 2.1]]}, {"site": "Te", "mean": -1.71}, {"site": "Se1", "mean": -2.09}, {"site": "Se2", "mean": -2.11, "tensor": [[-2.17, 0, 0], [0, -2.08, 0.01], [0, 0.01, -2.08]]}], "infrared_active_frequencies_cm-1": [51, 70, 166, 187, 196, 199, 203, 209], "permittivity_that_each_adds": [0.0, 0.0, 0.01, 0.05, 2.07, 0.06, 0.31, 0.61], "other_optical_frequencies_cm-1": [54, 54, 70, 174, 191, 195, 198, 203, 209, 212], "highest_polar_longitudinal_frequency_cm-1": 242}, "ground_state": {"method": "r²SCAN", "program": "dft", "energy_above_hull_meV_per_atom": 13, "magnetic_order": "none"}, "notes_on_the_results": {"notes": ["The k-mesh may be coarse for the vibrations. It wasn't refined further, since a small error in their forces would change the static permittivity by under 4%.", "Of the 3.10 that the ions add to the mean permittivity, 2.07 comes from the vibration at 196 cm⁻¹ (kinetic energy 51% Se and 49% Zn), 0.61 from that at 209 cm⁻¹ (50% Se and 47% Zn) and 0.31 from that at 203 cm⁻¹ (50% Zn, 31% Se and 19% Te). The polar vibrations' mean frequency, weighted by what each adds and taken over inverse squares, is 199 cm⁻¹.", "The lowest optical vibration's kinetic energy is 45% Zn, 30% Te and 25% Se, and the highest one's 58% Se and 42% Zn."]}, "run_times": {"this_property": ["r²SCAN DFPT Γ-point phonons, permittivity and Born charges with their ground state (16 atoms, 4×4×4 k-mesh, 4×4×4 k-mesh for the density and further k-points of its own for the field's response): 81 s on 16 vCPUs (AMD EPYC)."]}}